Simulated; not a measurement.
{"formula": "HgMnTeO6", "space_group": "P312", "property": "magnetic ordering temperature, exchange couplings and magnons", "method": {"name": "r²SCAN+U (U = 1.7 eV on Mn) fit to collinear orders' energies, with a classical Monte Carlo", "program": "The DFT code and UppASD 6.0.2", "known_error": "On oxides and fluorides with a U it was mostly too low, and came within a quarter of the measured ordering temperature for 7 of 9 in our first test but only 1 of 11 in a second, where it gave 0.1 to 2 times the measured one, and it was far too high for a ferromagnetic iodide."}, "notes": ["The couplings are from the energies of collinear orders, with the relaxed crystal held. 16 runs were made, in cells of up to 36 atoms. The k-meshes have 24 to 48 points.", "The Curie–Weiss temperature is much rougher than an ordering temperature, and can have the wrong sign where couplings compete.", "A coupling's neighbours are the number of such pairs that an atom of its first site has, on average.", "With the same couplings, quantum spins S would have mean-field and Curie–Weiss temperatures (S + 1)/S times as large as these classical ones.", "With a U the couplings and magnons may still be too strong. Classical spins order too low, which can hide that in the temperature.", "The values leave out spin–orbit coupling.", "The remaining notes are on the crystal's structure and ground state.", "In our tests on oxides, the gap in r²SCAN with a U missed measured ones by 0.5 eV on average, and was about as often too wide as too narrow.", "r²SCAN+U can choose the wrong magnetic order, or give one to a crystal that really has none."], "structure": {"cell": {"a": 5.083, "c": 4.961}, "sites": [["Hg", "1a", 0, 0, 0], ["Mn", "1d", "1/3", "2/3", 0.5], ["Te", "1f", "2/3", "1/3", 0.5], ["O", "6l", 0.0038, 0.3755, 0.7126]], "relaxed_in": "r²SCAN+U (U = 1.7 eV on Mn)", "starting_structure": "a calculated one from the Alexandria database"}, "values": {"curie_temperature_K": 7.5, "mean_field_temperature_K": 10, "curie_weiss_temperature_K": 10, "model_keeps_the_order": true, "magnon_bandwidth_meV": 2.9, "spin_wave_stiffness_meV_Å2": 7.3, "exchange_stiffness_pJ_per_m": 0.08, "mean_spins_with_what_they_induce_μB": {"Mn": 3.0}, "chief_couplings": [{"pair": "Mn–Mn", "distance_Å": 4.96, "neighbours": 2, "J_meV": 0.36}, {"pair": "Mn–Mn", "distance_Å": 5.08, "neighbours": 6, "J_meV": 0.31}, {"pair": "Mn–Mn", "distance_Å": 7.1, "neighbours": 6, "J_meV": -0.04}, {"pair": "Mn–Mn", "distance_Å": 7.1, "neighbours": 6, "J_meV": 0.04}]}, "ground_state": {"method": "r²SCAN+U", "program": "dft", "energy_above_hull_meV_per_atom": 0, "magnetic_order": "ferromagnetic"}, "notes_on_the_results": {"notes": ["They are fitted to E = −Σ J e·e over pairs of unit vectors, so a positive J favours parallel spins. There are 5 couplings, out to 8.8 Å, which take in those of longer bonds. Of the couplings, 1 is too small to tell from none, and taken as none. The fit misses the energies by 0.01 meV per spin, where those energies span 2.0 meV per spin.", "All of one atom's couplings add up to: Mn +2.59 meV.", "In the model this order is stable against every small turn, so no spiral, canting or other order lies lower.", "The magnons are from linear spin-wave theory without anisotropy. Their stiffness is the geometric mean of three principal values that run from 5.8 to 8.1 meV Å²."]}, "run_times": {"this_property": ["r²SCAN+U single point, 6 runs (18 atoms, spin-polarised): from 21 s (48 k-points) to 40 s (45 k-points) on 4 vCPUs (Intel Xeon), summing to 3.0 min.", "r²SCAN+U single point, 10 runs (36 atoms, spin-polarised): from 13 s to 27 s (both of those: 24 k-points) on 16 vCPUs (Intel Xeon), summing to 3.4 min.", "UppASD, classical Heisenberg Monte Carlo temperature scan with the model's ground state and spin waves (1 spin and 10 couplings per cell, supercells of some thousands of spins): 15 s on 16 vCPUs (Intel Xeon).", "Together these used 70 vCPU-minutes."]}}